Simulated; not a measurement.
{"formula": "Al3CrO6", "space_group": "R3", "property": "band gap", "method": {"name": "HSE06, without phonons or spin–orbit coupling", "program": "dft", "known_error": "In our tests on 44 magnetic insulators of 3d metals, HSE06 missed the measured gap, mostly an edge of absorption, by 0.7 eV on average, and was usually too wide."}, "notes": ["Whether the gap is direct is judged in the zone of the magnetic cell, which is twice as large as the crystal's primitive cell and folds its bands.", "Excitations within a partly filled d shell can absorb light far below this gap.", "The remaining notes are on the crystal's structure and ground state.", "r²SCAN+U can choose the wrong magnetic order, or give one to a crystal that really has none."], "values": {"band_gap_eV": 5.62, "gap_type": "indirect, but nearly direct", "least_direct_gap_eV": 5.65, "sizes_of_the_largest_moments_within_atomic_spheres_μB": {"Cr": 2.44}}, "structure": {"cell": {"a": 4.823, "c": 13.136}, "sites": [["Al", "3a", 0, 0, 0], ["Al", "3a", 0, 0, 0.2021], ["Al", "3a", 0, 0, 0.4986], ["Cr", "3a", 0, 0, 0.7007], ["O", "9b", 0.0039, 0.6901, 0.5993], ["O", "9b", 0.0147, 0.3066, 0.1021]], "relaxed_in": "r²SCAN+U (U = 1 eV on Cr)", "starting_structure": "a calculated one from the Materials Project"}, "ground_state": {"method": "r²SCAN+U", "program": "dft", "energy_above_hull_meV_per_atom": 16, "band_gap_eV": 4.05, "magnetic_order": "antiferromagnetic"}, "run_times": {"this_property": ["HSE06 single point with band energies (20 atoms, 36 k-points, bands at 9 k-points, spin-polarised): 89 s on 16 vCPUs (Intel Xeon Platinum 8124M)."]}}